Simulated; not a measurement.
{"formula": "MgAu5Zn2", "space_group": "Fmm2", "property": "Mössbauer parameters", "of": {"nucleus": "197Au"}, "method": {"name": "r²SCAN", "program": "dft", "known_error": "Those of linear gold(I) were 11 to 38% too small, and those of square-planar gold(III) up to 1.9 mm/s off, most of all where the measured one is near zero."}, "notes": ["Spin–orbit coupling is left out, which can move the gradients at and beside Au. In our tests it moved some heavy elements' by next to nothing, and Bi's in Bi₂Se₃ by over half."], "caution": "Some of these results are doubtful; see the notes after them.", "structure": {"cell": {"a": 5.797, "b": 9.418, "c": 9.723}, "sites": [["Mg", "4a", 0, 0, 0], ["Au", "4a", 0, 0, 0.4944], ["Au", "8b", 0.25, 0.25, 0.0617], ["Au", "8d", 0.2446, 0, 0.7509], ["Zn", "8c", 0, 0.2432, 0.3104]], "relaxed_in": "r²SCAN", "starting_structure": "a calculated one from the Alexandria database"}, "values": {"sites": {"Au1": {"isomer_shift_mm_per_s": null, "quadrupole_splitting_mm_per_s": 0.38, "Vzz_1e21_V_per_m2": 3.27, "asymmetry": 0.77, "Vzz_axis": "along a (towards a neighbouring Mg)"}, "Au2": {"isomer_shift_mm_per_s": null, "quadrupole_splitting_mm_per_s": -1.18, "Vzz_1e21_V_per_m2": -11.1, "asymmetry": 0.16, "Vzz_axis": "at 65° to its shortest bond (to Zn)"}, "Au3": {"isomer_shift_mm_per_s": null, "quadrupole_splitting_mm_per_s": -1.15, "Vzz_1e21_V_per_m2": -10.8, "asymmetry": 0.04, "Vzz_axis": "at 27° to its shortest bond (to Au)"}}}, "ground_state": {"method": "r²SCAN", "program": "dft", "energy_above_hull_meV_per_atom": 56, "magnetic_order": "none"}, "notes_on_the_results": {"notes": ["The parameters are for atoms at rest. Velocities are for the γ ray of 77.3 keV. The splitting has the sign of eQVzz, for the ground level's tabulated quadrupole moment Q of +547 mb (Stone, IAEA, INDC(NDS)-0833, 2021). A site's number counts its element's sites in the structure's order.", "At Au1 the isomer shift comes out as +0.22 mm/s.", "At Au1, a coarser mesh of k-points changes the quadrupole splitting by 0.02 mm/s.", "At Au2 the isomer shift comes out as +1.60 mm/s.", "At Au3 the isomer shift comes out as +1.62 mm/s.", "By Löwdin's projections in the DFT code, Au1's d orbitals hold 9.77 electrons, and dxy + dx²−y² − (dxz + dyz)/2 − dz² is −0.01, with z along the axis of Vzz; Au2's d orbitals hold 9.79 electrons, and dxy + dx²−y² − (dxz + dyz)/2 − dz² is +0.01, with z along the axis of Vzz; Au3's d orbitals hold 9.79 electrons, and dxy + dx²−y² − (dxz + dyz)/2 − dz² is +0.01, with z along the axis of Vzz. These counts move charge from anions to cations, so they compare only between sites with like neighbours, and to about 0.03 electron. A positive imbalance makes Vzz more positive, but uneven p orbitals, which aren't counted, often outweigh it.", "The isomer shift is against a source in Pt, from the density at the nucleus by a straight line that is fitted to the measured shifts of 12 sites. It misses those by nearly a fifth of their range, so the shift isn't given as a value."]}, "run_times": {"this_property": ["r²SCAN single point with electric field gradients (8 atoms, 2,880 k-points): 2.8 min on 4 vCPUs (Intel Xeon).", "r²SCAN single point with electric field gradients on a coarser k-mesh as a check (8 atoms, 1,372 k-points): 43 s on 4 vCPUs (Intel Xeon).", "r²SCAN single point (8 atoms, 9×9×9 k-mesh): 38 s on 4 vCPUs (AMD EPYC).", "Together these used 17 vCPU-minutes."]}}